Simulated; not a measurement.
{"formula": "SrAl2GeO6", "space_group": "C2/c", "property": "point defect", "of": {"defect": "Ge on Al's site"}, "method": {"name": "DD-RSH-CAM supercell at one k-point, with the atoms held where r²SCAN left them after a search in PBEsol, and corrected for its size", "program": "VASP 6.6.1, with our DFT code for the band gap and the permittivities, and pydefect 0.10.1 for the correction"}, "notes": ["Charges from +1 to −1 were calculated, in a supercell of 80 atoms whose images lie 10.2 Å apart. There, at one mean-value k-point, away from Γ, VASP relaxed twelve defect structures with PBEsol, and then, with r²SCAN, the best at each charge that the defect held. A relaxation stops, often at its first step in the second functional, once it is predicted to gain under 4 meV more in the first or 8 meV in the second, and that gain is counted. One that runs out of steps may have up to 50 meV left. The size correction (after Kumagai and Oba) uses a static permittivity of 6.3 to 8.3 by axis.", "Only the nearest neighbours are listed, so longer bonds may be left out.", "In our tests on nine oxides of Zn, Cd or main-group metals, DD-RSH-CAM's gap was always wider than the measured one, by 0.7 eV on average. So this gap may be too wide, and levels may lie nearer one edge or both than is given.", "The remaining notes are on the crystal's structure and ground state.", "The gap in r²SCAN is typically 20 to 30% too narrow, by our tests."], "caution": "Some of these results are doubtful; see the notes after them.", "values": {"host_band_gap_eV": 8.13, "stable_charges": null, "transition_levels": [{"charges": "+1/-1", "above_valence_band_eV": null, "below_conduction_band_eV": null}]}, "structure": {"cell": {"a": 9.625, "b": 10.931, "c": 5.618, "beta": 110.07}, "sites": [["Sr", "4e", 0, 0.1542, 0.25], ["Al", "8f", 0.2362, 0.08, 0.8419], ["Ge", "4e", 0, 0.6947, 0.25], ["O", "8f", 0.0779, 0.3739, 0.0439], ["O", "8f", 0.1354, 0.2117, 0.698], ["O", "8f", 0.179, 0.0229, 0.0849]], "relaxed_in": "r²SCAN", "starting_structure": "a calculated one from the Alexandria database"}, "ground_state": {"method": "r²SCAN", "program": "our DFT code", "energy_above_hull_meV_per_atom": 60, "magnetic_order": "none"}, "notes_on_the_results": {"notes": ["VASP then ran DD-RSH-CAM on three of the defect's structures and on the perfect cell, with the atoms held. Those are the states that were stable in r²SCAN or might become so, and the hybrid hasn't tested any other charge. The valence-band top is the perfect cell's highest level, moved by r²SCAN's step from its k-point to the true top, and the gap of 8.1 eV is DD-RSH-CAM's by our DFT code. DD-RSH-CAM's share of exact exchange falls from 100% at short range to 37% at long range, which is the inverse of the crystal's electronic permittivity, and is half way between at 0.4 Å.", "The study in r²SCAN has these doubts. At a charge of −1, but for the move of the conduction-band bottom to HSE06's, electrons are bound hardly more deeply than in the perfect crystal, if at all, and may lie on the host. So that charge isn't counted. Whether a charge more negative than +1 is stable isn't known, since that turns on an energy that this method can't give. The hybrid ran only on its structures, so a level beside a charge of −1 isn't settled here either.", "As the Fermi level rises through the gap, the defect's charge seems to go from +1 to −1. (+1/−1) isn't settled, and came out 6.45 eV above the valence-band top and 1.67 eV below the conduction-band bottom. It takes more than one electron at once (negative U), and there the charge 0 lies 0.47 eV higher.", "Counting from the valence-band top, the study from r²SCAN's energies, in HSE06's gap of 5.6 eV, has (+1/−1) at 4.42 eV. That puts (+1/−1) 1.19 eV below HSE06's conduction-band bottom. Not all of that study's levels are settled.", "At a charge of +1, it has 4 O at 1.77 Å, where Al had 4 O at 1.76 Å. At a charge of −1, it has 3 O at 1.88 to 1.95 Å, where Al had 4 O at 1.76 Å (of which 1 O is now 3.54 Å away), and lies 1.3 Å off the site, and one O atom has moved 0.7 Å away from the defect's site.", "At a charge of +1, DD-RSH-CAM leaves a force of 1.0 eV/Å, net of any in the perfect cell, on an atom, so that state might gain up to some tenths of an eV by relaxing."], "on_the_method": {"known_error": "This sort of defect wasn't checked systematically, but donors' levels deeper than 0.1 eV were 0.4 eV from measured ones on average, and anion vacancies' 0.2 eV."}}, "run_times": {"this_property": ["Our DFT code, r²SCAN DFPT permittivity and Born charges with their ground state (20 atoms, 36 k-points, further k-points of its own for the field's response): 18 s on 16 vCPUs (AMD EPYC).", "Our DFT code, RPA@r²SCAN dielectric matrix at one q-point with its ground state (20 atoms, 2 k-points, 1,158 empty bands, 150 eV screening cutoff): 34 s on 16 vCPUs (Intel Xeon).", "Our DFT code, DD-RSH-CAM single point (20 atoms, 24 k-points): 64 s on 16 vCPUs (Intel Xeon).", "Our DFT code, r²SCAN single point (20 atoms, 36 k-points): 25 s on 4 vCPUs (Intel Xeon).", "Our DFT code, HSE06 single point (20 atoms, 24 k-points): 62 s on 16 vCPUs (Intel Xeon).", "Our DFT code, r²SCAN single point with band energies (20 atoms, 75 k-points, bands at 4 k-points): 32 s on 4 vCPUs (Intel Xeon).", "Our DFT code, r²SCAN DFPT Γ-point phonons, permittivity and Born charges with their ground state (20 atoms, 36 k-points, further k-points of its own for the field's response): 82 s on 16 vCPUs (Intel Xeon).", "pydefect, finite-size charge corrections, 13 runs: 2 to 4 s each on 4 vCPUs (AMD EPYC), summing to 31 s.", "Its runs, timed or not, include those on the perfect crystal, and the semilocal search for the defect's structures."]}}